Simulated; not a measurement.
{"material": "Pt₂Ga₃ on 4H-SiC(0001)", "family": "contacts to silicon carbide", "design": {"semiconductor": "4H-SiC", "face": "(0001)", "contact": "Pt2Ga3"}, "name": "Pt₂Ga₃ on 4H-SiC(0001)", "semiconductor": "4H-SiC", "semiconductor_face": "(0001)", "contact": "Pt2Ga3", "contact_structure": "relaxed from COD 7221119", "contact_space_group": "P-3m1", "spin": "none, so any magnetic order is left out", "terminating_element": null, "segregated_element": null, "method": "Periodic cells of alternating semiconductor and contact, each with two interfaces and its own orientation of the contact, which takes the strain. The learned potential PET-MAD chose each cell's endings and arrangement. Our DFT code then relaxed all but the semiconductor's middle in r²SCAN (PAW, 480 eV). A barrier joins r²SCAN's Fermi level to the bulk's HSE06 band edges through the electrostatic potential in that middle, with spin–orbit coupling in the valence edge. It is the named face's, and the interface energy is the mean of that face's and the opposite one's. The interface energy is against the bulk semiconductor and the strained contact, whose strain energy is the learned potential's, at the chemical potentials given, which are in the middle of any range that is left free, and against the pure element for any added atoms. That with no reservoir has each cell at the potentials that favour it least, of those that the two crystals allow. A relaxation has settled once its forces are under 0.12 eV/Å and the next step promises under 0.03 eV, or once they are under 0.35 eV/Å and two steps have gained under 0.03 eV.", "check_against_measurements": {"summary": "This method failed its comparison with measurements on such contacts. Against 8 published barriers of cleanly laid or reacted contacts on bare 6H-SiC, it was 0.39 eV off (root mean square), and 0.18 eV too high on average. Seven more, on oxygen-covered 3C-SiC, were 0.71 eV too low. Over all 15, the difference between two contacts was 0.51 eV off, which is worse than the 0.41 eV of predicting none, and had the right sign in only 12 of 23 pairs that differ by 0.2 eV or more. Most compounds, and interface energies, are unchecked. The calculated gaps are 0.11 to 0.14 eV under the measured ones in Hara's thesis (Kyoto University). So these values are this method's, and aren't known to be a real contact's.", "properties": {}}, "notes": ["on this polar face the barrier is rough, as the potential's slope in the semiconductor's middle is followed in a straight line to the face", "every interface is clean and at 0 K; the search lets the outer 3 to 4 Å of each crystal mix, which for a reactive metal can take up most or all of the contact, as that may be only 11 Å thick", "the search is short and can miss the lowest arrangement, and the barriers have no image lowering or band bending", "the k-mesh is shifted to leave out the zone's centre, so states at a band's very edge aren't sampled; a negative barrier means that the Fermi level lies in the band, and its size is rough", "VASP supplied the band edges' small steps from the k-mesh to the true extrema, and the spin–orbit shift", "the search could add or remove outer atoms, so the element that meets the contact needn't be the one that usually ends this face"], "electron_barrier_eV": 1.69, "hole_barrier_eV": 1.45, "hse06_band_gap_eV": 3.14, "interface_energy_J_per_m2": 1.39, "interface_energy_with_no_reservoir_J_per_m2": 2.23, "values_are": "means over the cells", "cells_without_a_result": 0, "barrier_standard_error_eV": 0.19, "barrier_standard_error_is": "from the 0.27 eV by which such a contact's cells usually scatter", "chemical_potentials_against_the_elements_eV": {"Si": -0.36, "C": -0.36, "Pt": -0.8, "Ga": -0.54}, "cells": [{"contact_face": "(0001)", "contact_strains_percent": [-4.2, -4.2], "area_angstrom2": 57.4, "formula": "C63Ga31Pt26Si70", "electron_barrier_eV": 1.65, "hole_barrier_eV": 1.48, "interface_energy_J_per_m2": 1.24, "rough_electron_barrier_at_the_opposite_face_eV": 1.31, "k_mesh": [4, 4, 1], "largest_force_eV_per_angstrom": 0.105, "relaxation_settled": true, "thickest_mixed_layer_angstrom": 0.0, "contact_atoms": 57, "contact_atoms_over_3.6_angstrom_from_the_semiconductors": 40, "structure_from_the_learned_potential": {"lattice_angstrom": [[-1.538, 7.991, 0.0], [-6.152, -5.327, 0.0], [1.019, -1.656, 41.051]], "species": ["Ga", "Ga", "Ga", "Ga", "Pt", "Pt", "Pt", "Pt", "Ga", "Ga", "Ga", "Ga", "Pt", "Pt", "Pt", "Pt", "Pt", "Si", "Si", "Si", "Si", "Si", "Si", "Si", "C", "C", "C", "C", "C", "C", "C", "Si", "Si", "Si", "Si", "Si", "Si", "Si", "C", "C", "C", "C", "C", "C", "C", "Si", "Si", "Si", "Si", "Si", "Si", "Si", "C", "C", "C", "C", "C", "C", "C", "Si", "Si", "Si", "Si", "Si", "Si", "Si", "C", "C", "C", "C", "C", "C", "C", "Si", "Si", "Si", "Si", "Si", "Si", "Si", "C", "C", "C", "C", "C", "C", "C", "Si", "Si", "Si", "Si", "Si", "Si", "Si", "C", "C", "C", "C", "C", "C", "C", "Si", "Si", "Si", "Si", "Si", "Si", "Si", "C", "C", "C", "C", "C", "C", "C", "Si", "Si", "Si", "Si", "Si", "Si", "Si", "C", "C", "C", "C", "C", "C", "C", "Si", "Si", "Si", "Si", "Si", "Si", "Si", "C", "C", "C", "C", "C", "C", "C", "Si", "Si", "Si", "Si", "Si", "Si", "Si", "Pt", "Pt", "Pt", "Pt", "Ga", "Pt", "Ga", "Ga", "Ga", "Ga", "Ga", "Ga", "Pt", "Pt", "Pt", "Pt", "Ga", "Ga", "Ga", "Ga", "Ga", "Ga", "Ga", "Ga", "Pt", "Pt", "Pt", "Pt", "Ga", "Ga", "Ga", "Ga", "Pt", "Pt", "Pt", "Pt", "Ga", "Ga", "Ga", "Ga"], "cartesian_positions_angstrom": [[-2.898, 0.179, -17.403], [-5.952, -2.508, -17.401], [-3.537, 4.218, -17.378], [-6.69, 1.461, -17.342], [-5.86, 3.732, -16.514], [-2.881, 6.47, -16.296], [-2.094, 2.362, -16.322], [-5.151, -0.352, -16.276], [-1.399, 4.635, -15.451], [-4.538, 1.931, -15.316], [-0.364, 0.734, -15.283], [-3.67, -2.156, -15.187], [-2.736, 0.2, -14.529], [-6.004, 3.629, -13.693], [-5.958, -1.679, -13.65], [-1.886, 6.516, -13.566], [-2.97, 3.123, -13.557], [-3.555, -0.067, -12.365], [-6.156, 0.242, -12.302], [-3.308, 5.185, -12.305], [-1.255, 2.407, -12.221], [-4.213, -2.466, -12.212], [-4.686, 2.314, -12.21], [-0.109, 0.339, -12.198], [-3.091, 0.011, -10.465], [-3.083, 5.293, -10.414], [-6.187, 0.008, -10.406], [-4.595, -2.659, -10.366], [-4.621, 2.642, -10.368], [-1.505, 2.658, -10.366], [-6.14, -5.307, -10.352], [-1.552, -0.896, -9.823], [-1.544, 4.432, -9.781], [-4.626, -0.873, -9.774], [-3.061, 1.767, -9.778], [-4.611, 4.422, -9.747], [-6.163, 1.768, -9.738], [-6.125, -3.54, -9.717], [-1.548, -0.891, -7.914], [-1.541, 4.438, -7.886], [-3.07, 1.768, -7.887], [-4.618, -0.881, -7.884], [-4.613, 4.429, -7.867], [-6.157, 1.773, -7.861], [-6.141, -3.547, -7.847], [-3.078, -1.777, -7.252], [-1.548, 6.212, -7.249], [-1.536, 0.881, -7.247], [-3.071, 3.546, -7.242], [-4.612, 0.888, -7.24], [-6.153, -1.769, -7.235], [-6.148, 3.547, -7.223], [-1.537, 0.884, -5.354], [-3.074, 3.548, -5.351], [-6.151, -1.773, -5.347], [-1.542, 6.215, -5.354], [-3.076, -1.775, -5.357], [-4.612, 0.888, -5.35], [-6.149, 3.55, -5.341], [-6.152, -3.552, -4.724], [-1.539, 4.44, -4.723], [-4.613, -0.887, -4.723], [-6.152, 1.773, -4.723], [-1.539, -0.89, -4.724], [-3.074, 1.774, -4.723], [-4.611, 4.44, -4.724], [-6.152, -3.552, -2.836], [-1.538, 4.44, -2.836], [-4.614, -0.888, -2.836], [-6.152, 1.776, -2.836], [-1.538, -0.888, -2.836], [-3.076, 1.776, -2.836], [-4.614, 4.44, -2.836], [-4.614, -2.664, -2.205], [-6.152, 0.0, -2.205], [-3.076, 0.0, -2.205], [-4.614, 2.664, -2.205], [0.0, 0.0, -2.205], [-1.538, 2.664, -2.205], [-3.076, 5.327, -2.205], [-4.614, -2.664, -0.312], [-6.152, 0.0, -0.312], [-3.076, 0.0, -0.312], [-4.614, 2.664, -0.312], [0.0, 0.0, -0.312], [-1.538, 2.664, -0.312], [-3.076, 5.327, -0.312], [-6.152, -3.552, 0.312], [-1.538, 4.44, 0.312], [-4.614, -0.888, 0.312], [-6.152, 1.776, 0.312], [-1.538, -0.888, 0.312], [-3.076, 1.776, 0.312], [-4.614, 4.44, 0.312], [-6.152, -3.552, 2.199], [-1.538, 4.44, 2.199], [-4.614, -0.888, 2.199], [-6.152, 1.776, 2.199], [-1.538, -0.888, 2.199], [-3.076, 1.776, 2.199], [-4.614, 4.44, 2.199], [-1.538, 0.888, 2.83], [-3.076, 3.552, 2.83], [-6.152, -1.776, 2.83], [-1.538, 6.215, 2.83], [-3.076, -1.776, 2.83], [-4.614, 0.888, 2.83], [-6.152, 3.552, 2.83], [-1.54, 0.891, 4.725], [-3.077, 3.552, 4.727], [-6.147, -1.776, 4.723], [-1.536, 6.223, 4.726], [-3.074, -1.777, 4.729], [-4.614, 0.886, 4.728], [-6.15, 3.551, 4.724], [-6.15, -3.553, 5.344], [-1.534, 4.444, 5.335], [-4.611, -0.89, 5.356], [-6.147, 1.779, 5.357], [-1.539, -0.882, 5.35], [-3.081, 1.775, 5.352], [-4.617, 4.437, 5.353], [-1.531, 4.45, 7.212], [-6.153, -3.556, 7.231], [-1.538, -0.879, 7.244], [-4.62, 4.437, 7.247], [-3.082, 1.773, 7.247], [-4.612, -0.893, 7.251], [-6.141, 1.78, 7.253], [-1.538, 2.677, 7.826], [-3.073, 5.327, 7.837], [-7.683, 2.663, 7.875], [-6.148, 0.002, 7.874], [-4.627, -2.671, 7.884], [-3.082, -0.001, 7.889], [-4.605, 2.668, 7.901], [-1.541, 2.701, 9.691], [-3.074, 5.323, 9.708], [-6.145, 0.007, 9.764], [-7.68, 2.655, 9.781], [-4.656, -2.69, 9.791], [-3.09, -0.008, 9.816], [-4.583, 2.68, 9.836], [-1.545, -0.918, 10.362], [-4.61, 4.49, 10.398], [-1.535, 4.461, 10.394], [-6.239, -3.564, 10.406], [-2.991, 1.775, 10.431], [-6.129, 1.772, 10.441], [-4.64, -0.915, 10.469], [-1.352, 1.681, 12.509], [-4.348, 5.17, 12.658], [-1.589, 4.546, 12.718], [-5.992, 1.428, 12.767], [-1.025, -0.896, 12.785], [-4.954, -1.092, 12.782], [-3.723, 2.677, 12.856], [-4.998, -4.072, 13.079], [-3.353, 0.236, 14.146], [-6.456, -2.354, 14.565], [-7.173, 1.735, 14.985], [-4.193, 4.28, 15.015], [-1.862, -1.424, 15.343], [-2.64, 2.391, 15.373], [-5.619, -0.112, 15.446], [-4.962, -4.034, 15.766], [-1.804, 4.68, 16.414], [-4.899, 2.061, 16.576], [-1.138, 0.733, 16.562], [-4.115, -1.8, 16.573], [-1.816, -1.491, 17.972], [-4.91, -4.104, 18.215], [-2.612, 2.478, 18.003], [-5.664, -0.128, 18.028], [-1.837, 4.712, 18.982], [-4.893, 2.064, 19.144], [-1.105, 0.701, 19.125], [-4.094, -1.852, 19.141], [-4.112, 4.314, 20.109], [-7.236, 1.572, 20.095], [-3.374, 0.328, 20.22], [-6.44, -2.356, 20.017], [-1.844, -1.472, 21.119], [-4.925, -4.152, 21.044], [-2.544, 2.567, 21.094], [-5.696, -0.183, 21.129], [-1.835, 4.771, 22.207], [-4.887, 2.078, 22.077], [-1.055, 0.754, 22.172], [-4.168, -1.969, 22.189]]}, "structure_relaxed_in_r2scan": {"lattice_angstrom": [[-1.538, 7.991, 0.0], [-6.152, -5.327, 0.0], [1.158, -1.693, 41.166]], "species": ["Ga", "Ga", "Ga", "Ga", "Pt", "Pt", "Pt", "Pt", "Ga", "Ga", "Ga", "Ga", "Pt", "Pt", "Pt", "Pt", "Pt", "Si", "Si", "Si", "Si", "Si", "Si", "Si", "C", "C", "C", "C", "C", "C", "C", "Si", "Si", "Si", "Si", "Si", "Si", "Si", "C", "C", "C", "C", "C", "C", "C", "Si", "Si", "Si", "Si", "Si", "Si", "Si", "C", "C", "C", "C", "C", "C", "C", "Si", "Si", "Si", "Si", "Si", "Si", "Si", "C", "C", "C", "C", "C", "C", "C", "Si", "Si", "Si", "Si", "Si", "Si", "Si", "C", "C", "C", "C", "C", "C", "C", "Si", "Si", "Si", "Si", "Si", "Si", "Si", "C", "C", "C", "C", "C", "C", "C", "Si", "Si", "Si", "Si", "Si", "Si", "Si", "C", "C", "C", "C", "C", "C", "C", "Si", "Si", "Si", "Si", "Si", "Si", "Si", "C", "C", "C", "C", "C", "C", "C", "Si", "Si", "Si", "Si", "Si", "Si", "Si", "C", "C", "C", "C", "C", "C", "C", "Si", "Si", "Si", "Si", "Si", "Si", "Si", "Pt", "Pt", "Pt", "Pt", "Ga", "Pt", "Ga", "Ga", "Ga", "Ga", "Ga", "Ga", "Pt", "Pt", "Pt", "Pt", "Ga", "Ga", "Ga", "Ga", "Ga", "Ga", "Ga", "Ga", "Pt", "Pt", "Pt", "Pt", "Ga", "Ga", "Ga", "Ga", "Pt", "Pt", "Pt", "Pt", "Ga", "Ga", "Ga", "Ga"], "cartesian_positions_angstrom": [[-2.972, 0.16, -17.361], [-6.104, -2.469, -17.427], [-3.673, 4.187, -17.38], [-6.833, 1.443, -17.377], [-6.038, 3.745, -16.579], [-2.978, 6.387, -16.271], [-2.209, 2.4, -16.317], [-5.288, -0.322, -16.353], [-1.439, 4.626, -15.205], [-4.694, 2.0, -15.338], [-0.526, 0.674, -15.3], [-3.804, -2.168, -15.286], [-2.995, 0.229, -14.617], [-6.062, 3.718, -13.756], [-5.704, -1.448, -13.544], [-2.165, 6.62, -13.497], [-3.061, 3.028, -13.516], [-2.922, -0.508, -12.419], [-6.258, 0.404, -12.295], [-3.278, 5.052, -12.241], [-1.184, 2.558, -12.273], [-4.229, -2.578, -12.159], [-4.848, 2.327, -12.228], [-0.082, 0.424, -12.183], [-3.035, -0.032, -10.518], [-3.065, 5.265, -10.371], [-6.182, 0.037, -10.399], [-4.573, -2.672, -10.332], [-4.618, 2.644, -10.375], [-1.465, 2.683, -10.389], [-6.117, -5.289, -10.343], [-1.511, -0.91, -9.8], [-1.514, 4.434, -9.756], [-4.609, -0.864, -9.811], [-3.031, 1.766, -9.85], [-4.593, 4.407, -9.71], [-6.147, 1.782, -9.714], [-6.118, -3.533, -9.7], [-1.527, -0.894, -7.9], [-1.523, 4.438, -7.867], [-3.053, 1.764, -7.925], [-4.6, -0.874, -7.904], [-4.599, 4.425, -7.843], [-6.146, 1.778, -7.844], [-6.13, -3.543, -7.836], [-3.066, -1.775, -7.253], [-1.532, 6.21, -7.236], [-1.527, 0.885, -7.252], [-3.055, 3.538, -7.246], [-4.594, 0.892, -7.253], [-6.135, -1.763, -7.236], [-6.139, 3.549, -7.212], [-1.534, 0.886, -5.355], [-3.066, 3.543, -5.351], [-6.14, -1.769, -5.345], [-1.537, 6.215, -5.346], [-3.07, -1.774, -5.356], [-4.603, 0.889, -5.356], [-6.145, 3.551, -5.332], [-6.147, -3.55, -4.722], [-1.532, 4.438, -4.722], [-4.605, -0.885, -4.722], [-6.146, 1.774, -4.722], [-1.535, -0.888, -4.723], [-3.07, 1.772, -4.722], [-4.605, 4.439, -4.724], [-6.152, -3.552, -2.836], [-1.538, 4.44, -2.836], [-4.614, -0.888, -2.836], [-6.152, 1.776, -2.836], [-1.538, -0.888, -2.836], [-3.076, 1.776, -2.836], [-4.614, 4.44, -2.836], [-4.614, -2.664, -2.205], [-6.152, 0.0, -2.205], [-3.076, 0.0, -2.205], [-4.614, 2.664, -2.205], [0.0, 0.0, -2.205], [-1.538, 2.664, -2.205], [-3.076, 5.327, -2.205], [-4.614, -2.664, -0.312], [-6.152, 0.0, -0.312], [-3.076, 0.0, -0.312], [-4.614, 2.664, -0.312], [0.0, 0.0, -0.312], [-1.538, 2.664, -0.312], [-3.076, 5.327, -0.312], [-6.152, -3.552, 0.312], [-1.538, 4.44, 0.312], [-4.614, -0.888, 0.312], [-6.152, 1.776, 0.312], [-1.538, -0.888, 0.312], [-3.076, 1.776, 0.312], [-4.614, 4.44, 0.312], [-6.152, -3.552, 2.199], [-1.538, 4.44, 2.199], [-4.614, -0.888, 2.199], [-6.152, 1.776, 2.199], [-1.538, -0.888, 2.199], [-3.076, 1.776, 2.199], [-4.614, 4.44, 2.199], [-1.538, 0.888, 2.83], [-3.076, 3.552, 2.83], [-6.152, -1.776, 2.83], [-1.538, 6.215, 2.83], [-3.076, -1.776, 2.83], [-4.614, 0.888, 2.83], [-6.152, 3.552, 2.83], [-1.544, 0.891, 4.722], [-3.081, 3.552, 4.724], [-6.152, -1.776, 4.722], [-1.542, 6.222, 4.722], [-3.078, -1.775, 4.725], [-4.618, 0.886, 4.724], [-6.155, 3.552, 4.721], [-6.155, -3.553, 5.344], [-1.539, 4.445, 5.333], [-4.615, -0.889, 5.354], [-6.153, 1.778, 5.35], [-1.544, -0.881, 5.35], [-3.084, 1.774, 5.349], [-4.621, 4.44, 5.349], [-1.54, 4.451, 7.206], [-6.161, -3.556, 7.23], [-1.548, -0.877, 7.242], [-4.628, 4.443, 7.239], [-3.089, 1.775, 7.24], [-4.618, -0.89, 7.248], [-6.151, 1.78, 7.241], [-1.548, 2.679, 7.826], [-3.08, 5.329, 7.836], [-7.69, 2.661, 7.873], [-6.156, 0.002, 7.862], [-4.637, -2.667, 7.881], [-3.09, 0.003, 7.896], [-4.616, 2.672, 7.884], [-1.553, 2.702, 9.693], [-3.08, 5.33, 9.712], [-6.152, 0.004, 9.752], [-7.685, 2.652, 9.777], [-4.662, -2.681, 9.793], [-3.095, 0.001, 9.823], [-4.607, 2.681, 9.798], [-1.546, -0.906, 10.371], [-4.622, 4.476, 10.382], [-1.544, 4.46, 10.376], [-6.241, -3.565, 10.39], [-3.032, 1.796, 10.418], [-6.134, 1.768, 10.429], [-4.645, -0.906, 10.474], [-1.185, 1.711, 12.536], [-4.312, 5.119, 12.639], [-1.557, 4.556, 12.688], [-5.942, 1.407, 12.754], [-1.089, -0.885, 12.792], [-4.928, -1.111, 12.799], [-3.609, 2.618, 12.8], [-4.922, -4.118, 13.116], [-3.434, 0.236, 14.252], [-6.417, -2.351, 14.599], [-7.159, 1.699, 14.957], [-4.16, 4.268, 14.993], [-1.857, -1.41, 15.328], [-2.626, 2.385, 15.363], [-5.62, -0.139, 15.554], [-4.92, -4.067, 15.791], [-1.808, 4.7, 16.465], [-4.878, 2.067, 16.651], [-1.11, 0.747, 16.569], [-4.082, -1.831, 16.631], [-1.816, -1.493, 18.007], [-4.866, -4.132, 18.271], [-2.601, 2.468, 18.036], [-5.641, -0.138, 18.115], [-1.834, 4.711, 19.004], [-4.85, 2.048, 19.243], [-1.086, 0.697, 19.109], [-4.072, -1.858, 19.201], [-4.09, 4.315, 20.196], [-7.246, 1.565, 20.163], [-3.316, 0.299, 20.292], [-6.462, -2.366, 20.078], [-1.814, -1.509, 21.302], [-4.942, -4.161, 21.08], [-2.546, 2.546, 21.218], [-5.692, -0.2, 21.185], [-1.792, 4.721, 22.324], [-4.924, 2.074, 22.131], [-1.028, 0.744, 22.279], [-4.167, -1.978, 22.256]]}}, {"contact_face": "(10-10)", "contact_strains_percent": [1.7, -3.4], "area_angstrom2": 65.5, "formula": "C64Ga27Pt22Si72", "electron_barrier_eV": 1.72, "hole_barrier_eV": 1.42, "interface_energy_J_per_m2": 1.54, "rough_electron_barrier_at_the_opposite_face_eV": 1.48, "k_mesh": [6, 2, 1], "largest_force_eV_per_angstrom": 0.104, "relaxation_settled": true, "thickest_mixed_layer_angstrom": 0.1, "contact_atoms": 49, "contact_atoms_over_3.6_angstrom_from_the_semiconductors": 30, "structure_from_the_learned_potential": {"lattice_angstrom": [[0.0, 5.327, 0.0], [-12.303, 0.0, 0.0], [1.236, 1.228, 34.898]], "species": ["Pt", "Pt", "Pt", "Ga", "Ga", "Ga", "Ga", "Ga", "Ga", "Pt", "Pt", "Pt", "Pt", "Ga", "Si", "Si", "Si", "Si", "Si", "Si", "Si", "C", "C", "C", "C", "C", "C", "C", "C", "Si", "Si", "Si", "Si", "Si", "Si", "Si", "Si", "C", "C", "C", "C", "C", "C", "C", "C", "Si", "Si", "Si", "Si", "Si", "Si", "Si", "Si", "C", "C", "C", "C", "C", "C", "C", "C", "Si", "Si", "Si", "Si", "Si", "Si", "Si", "Si", "C", "C", "C", "C", "C", "C", "C", "C", "Si", "Si", "Si", "Si", "Si", "Si", "Si", "Si", "C", "C", "C", "C", "C", "C", "C", "C", "Si", "Si", "Si", "Si", "Si", "Si", "Si", "Si", "C", "C", "C", "C", "C", "C", "C", "C", "Si", "Si", "Si", "Si", "Si", "Si", "Si", "Si", "C", "C", "C", "C", "C", "C", "C", "C", "Si", "Si", "Si", "Si", "Si", "Si", "Si", "Si", "C", "C", "C", "C", "C", "C", "C", "C", "Si", "Si", "Si", "Si", "Si", "Si", "Si", "Si", "Pt", "Si", "Ga", "Ga", "Pt", "Pt", "Pt", "Ga", "Ga", "Ga", "Pt", "Pt", "Ga", "Ga", "Ga", "Ga", "Ga", "Ga", "Pt", "Pt", "Pt", "Pt", "Pt", "Pt", "Ga", "Ga", "Ga", "Ga", "Ga", "Ga", "Ga", "Ga", "Ga", "Pt", "Pt", "Pt"], "cartesian_positions_angstrom": [[-11.911, 3.844, -13.67], [-7.824, 4.079, -13.675], [-3.764, 3.922, -13.65], [-7.788, 1.569, -13.492], [-11.962, 1.346, -13.423], [-3.813, 1.322, -13.375], [-1.74, 4.346, -12.345], [-9.826, 4.799, -12.346], [-5.823, 4.384, -12.156], [-7.661, 0.514, -11.19], [-4.442, 2.48, -11.179], [-11.034, 2.57, -11.129], [-12.055, 5.255, -11.1], [-4.196, 4.542, -9.846], [-9.134, 1.916, -9.867], [-6.378, 2.067, -9.874], [-1.67, 4.722, -9.733], [-0.406, 1.747, -9.722], [-2.812, 1.669, -9.716], [-10.383, 4.296, -9.679], [-7.882, 4.123, -9.632], [-6.172, 1.793, -7.958], [-9.232, 1.753, -7.937], [-0.027, 1.757, -7.868], [-4.602, 4.468, -7.862], [-1.529, 4.449, -7.852], [-3.071, 1.79, -7.844], [-10.744, 4.396, -7.843], [-7.692, 4.419, -7.803], [-4.631, 0.906, -7.286], [-10.767, 0.872, -7.283], [-7.687, 0.884, -7.279], [-6.127, 3.558, -7.264], [-12.304, 3.538, -7.252], [-3.08, 3.565, -7.232], [-1.552, 0.89, -7.192], [-9.216, 3.515, -7.196], [-12.304, 3.549, -5.356], [-1.541, 0.887, -5.32], [-9.227, 3.536, -5.325], [-10.764, 0.884, -5.374], [-6.141, 3.55, -5.36], [-7.689, 0.891, -5.371], [-3.073, 3.557, -5.343], [-4.623, 0.901, -5.371], [-10.766, 4.436, -4.724], [-12.3, 1.774, -4.722], [-7.681, 4.437, -4.73], [-9.225, 1.764, -4.72], [-4.615, 4.449, -4.73], [-6.153, 1.78, -4.728], [-1.538, 4.436, -4.715], [-3.086, 1.78, -4.721], [-10.765, 4.44, -2.836], [-12.303, 1.776, -2.836], [-7.69, 4.44, -2.836], [-9.227, 1.776, -2.836], [-4.614, 4.44, -2.836], [-6.152, 1.776, -2.836], [-1.538, 4.44, -2.836], [-3.076, 1.776, -2.836], [-9.227, 5.327, -2.205], [-10.765, 2.664, -2.205], [-6.152, 5.327, -2.205], [-7.69, 2.664, -2.205], [-3.076, 5.327, -2.205], [-4.614, 2.664, -2.205], [0.0, 0.0, -2.205], [-1.538, 2.664, -2.205], [-9.227, 5.327, -0.312], [-10.765, 2.664, -0.312], [-6.152, 5.327, -0.312], [-7.69, 2.664, -0.312], [-3.076, 5.327, -0.312], [-4.614, 2.664, -0.312], [0.0, 0.0, -0.312], [-1.538, 2.664, -0.312], [-10.765, 4.44, 0.312], [-12.303, 1.776, 0.312], [-7.69, 4.44, 0.312], [-9.227, 1.776, 0.312], [-4.614, 4.44, 0.312], [-6.152, 1.776, 0.312], [-1.538, 4.44, 0.312], [-3.076, 1.776, 0.312], [-10.765, 4.44, 2.199], [-12.303, 1.776, 2.199], [-7.69, 4.44, 2.199], [-9.227, 1.776, 2.199], [-4.614, 4.44, 2.199], [-6.152, 1.776, 2.199], [-1.538, 4.44, 2.199], [-3.076, 1.776, 2.199], [-12.303, 3.552, 2.83], [-1.538, 0.888, 2.83], [-9.227, 3.552, 2.83], [-10.765, 0.888, 2.83], [-6.152, 3.552, 2.83], [-7.69, 0.888, 2.83], [-3.076, 3.552, 2.83], [-4.614, 0.888, 2.83], [-12.301, 3.551, 4.728], [-1.529, 0.888, 4.727], [-9.228, 3.551, 4.729], [-10.764, 0.886, 4.736], [-6.152, 3.555, 4.723], [-7.696, 0.888, 4.728], [-3.073, 3.554, 4.722], [-4.613, 0.893, 4.715], [-10.765, 4.434, 5.36], [-12.297, 1.78, 5.364], [-7.692, 4.438, 5.353], [-9.232, 1.78, 5.366], [-4.612, 4.448, 5.336], [-6.156, 1.776, 5.334], [-1.535, 4.439, 5.352], [-3.07, 1.774, 5.333], [-3.072, 1.771, 7.212], [-6.154, 1.774, 7.213], [-4.612, 4.455, 7.221], [-1.533, 4.436, 7.243], [-10.766, 4.433, 7.253], [-7.693, 4.436, 7.247], [-12.297, 1.787, 7.264], [-9.231, 1.786, 7.268], [-4.612, 2.667, 7.8], [-6.156, 5.334, 7.857], [-3.067, 5.332, 7.862], [-12.296, 5.333, 7.874], [-9.236, 5.331, 7.877], [-1.553, 2.654, 7.878], [-7.674, 2.655, 7.886], [-10.765, 2.673, 7.937], [-4.612, 2.676, 9.644], [-12.296, 0.012, 9.75], [-9.244, 0.007, 9.753], [-6.158, 5.33, 9.766], [-3.063, 5.324, 9.776], [-1.592, 2.635, 9.78], [-7.638, 2.636, 9.794], [-10.766, 2.68, 9.892], [-4.614, 4.422, 10.322], [-7.707, 4.432, 10.355], [-1.51, 4.419, 10.367], [-3.176, 1.762, 10.434], [-6.046, 1.762, 10.437], [-0.047, 1.772, 10.46], [-10.776, 4.498, 10.491], [-9.183, 1.763, 10.48], [-4.607, 1.563, 12.532], [-0.81, 4.047, 12.584], [-8.487, 4.098, 12.615], [-4.6, 4.188, 12.706], [-0.558, 1.633, 12.795], [-8.732, 1.507, 12.821], [-10.904, 4.918, 12.903], [-10.75, 2.57, 13.756], [-6.619, 2.541, 13.841], [-2.655, 2.562, 13.89], [-2.49, 5.118, 13.968], [-6.605, 5.121, 14.015], [-4.56, 0.787, 15.098], [-0.276, 0.503, 15.047], [-8.763, 0.623, 15.136], [-10.719, 4.136, 16.192], [-2.506, 4.092, 16.317], [-6.61, 4.098, 16.328], [-10.729, 1.663, 16.385], [-2.489, 1.596, 16.387], [-6.597, 1.625, 16.405], [-0.447, 5.128, 17.53], [-4.563, 5.121, 17.554], [-8.692, 5.147, 17.533], [-0.466, 2.613, 17.663], [-4.533, 2.622, 17.642], [-8.675, 2.648, 17.628], [-2.491, 0.693, 18.832], [-6.619, 0.747, 18.81], [-10.742, 0.71, 18.854], [-0.455, 4.09, 19.996], [-4.564, 4.157, 20.0], [-8.616, 4.136, 20.007], [-0.485, 1.612, 20.16], [-4.536, 1.65, 20.023], [-8.682, 1.642, 20.033]]}, "structure_relaxed_in_r2scan": {"lattice_angstrom": [[0.0, 5.327, 0.0], [-12.303, 0.0, 0.0], [1.176, 1.208, 34.863]], "species": ["Pt", "Pt", "Pt", "Ga", "Ga", "Ga", "Ga", "Ga", "Ga", "Pt", "Pt", "Pt", "Pt", "Ga", "Si", "Si", "Si", "Si", "Si", "Si", "Si", "C", "C", "C", "C", "C", "C", "C", "C", "Si", "Si", "Si", "Si", "Si", "Si", "Si", "Si", "C", "C", "C", "C", "C", "C", "C", "C", "Si", "Si", "Si", "Si", "Si", "Si", "Si", "Si", "C", "C", "C", "C", "C", "C", "C", "C", "Si", "Si", "Si", "Si", "Si", "Si", "Si", "Si", "C", "C", "C", "C", "C", "C", "C", "C", "Si", "Si", "Si", "Si", "Si", "Si", "Si", "Si", "C", "C", "C", "C", "C", "C", "C", "C", "Si", "Si", "Si", "Si", "Si", "Si", "Si", "Si", "C", "C", "C", "C", "C", "C", "C", "C", "Si", "Si", "Si", "Si", "Si", "Si", "Si", "Si", "C", "C", "C", "C", "C", "C", "C", "C", "Si", "Si", "Si", "Si", "Si", "Si", "Si", "Si", "C", "C", "C", "C", "C", "C", "C", "C", "Si", "Si", "Si", "Si", "Si", "Si", "Si", "Si", "Pt", "Si", "Ga", "Ga", "Pt", "Pt", "Pt", "Ga", "Ga", "Ga", "Pt", "Pt", "Ga", "Ga", "Ga", "Ga", "Ga", "Ga", "Pt", "Pt", "Pt", "Pt", "Pt", "Pt", "Ga", "Ga", "Ga", "Ga", "Ga", "Ga", "Ga", "Ga", "Ga", "Pt", "Pt", "Pt"], "cartesian_positions_angstrom": [[-11.883, 3.865, -13.648], [-7.753, 4.097, -13.597], [-3.747, 3.903, -13.613], [-7.77, 1.578, -13.543], [-11.888, 1.353, -13.44], [-3.725, 1.33, -13.436], [-1.71, 4.361, -12.357], [-9.803, 4.716, -12.358], [-5.718, 4.522, -12.122], [-7.678, 0.529, -11.178], [-4.448, 2.408, -11.168], [-11.083, 2.572, -11.143], [-12.025, 5.252, -11.071], [-4.218, 4.503, -9.86], [-9.147, 1.971, -9.867], [-6.358, 2.05, -9.847], [-1.681, 4.766, -9.725], [-0.422, 1.724, -9.712], [-2.823, 1.659, -9.698], [-10.359, 4.278, -9.686], [-7.835, 4.122, -9.636], [-6.176, 1.791, -7.943], [-9.234, 1.769, -7.936], [-0.036, 1.759, -7.867], [-4.609, 4.463, -7.869], [-1.536, 4.452, -7.856], [-3.075, 1.789, -7.834], [-10.733, 4.404, -7.857], [-7.692, 4.427, -7.801], [-4.635, 0.902, -7.281], [-10.769, 0.88, -7.292], [-7.695, 0.888, -7.274], [-6.133, 3.56, -7.256], [-12.306, 3.544, -7.264], [-3.086, 3.566, -7.233], [-1.554, 0.891, -7.179], [-9.213, 3.526, -7.187], [-12.305, 3.55, -5.361], [-1.544, 0.887, -5.314], [-9.228, 3.537, -5.32], [-10.766, 0.885, -5.377], [-6.144, 3.549, -5.354], [-7.693, 0.893, -5.366], [-3.075, 3.558, -5.341], [-4.626, 0.898, -5.366], [-10.769, 4.438, -4.727], [-12.3, 1.775, -4.724], [-7.682, 4.44, -4.728], [-9.229, 1.764, -4.72], [-4.616, 4.448, -4.728], [-6.155, 1.779, -4.727], [-1.538, 4.436, -4.716], [-3.089, 1.78, -4.72], [-10.765, 4.44, -2.836], [-12.303, 1.776, -2.836], [-7.69, 4.44, -2.836], [-9.227, 1.776, -2.836], [-4.614, 4.44, -2.836], [-6.152, 1.776, -2.836], [-1.538, 4.44, -2.836], [-3.076, 1.776, -2.836], [-9.227, 5.327, -2.205], [-10.765, 2.664, -2.205], [-6.152, 5.327, -2.205], [-7.69, 2.664, -2.205], [-3.076, 5.327, -2.205], [-4.614, 2.664, -2.205], [0.0, 0.0, -2.205], [-1.538, 2.664, -2.205], [-9.227, 5.327, -0.312], [-10.765, 2.664, -0.312], [-6.152, 5.327, -0.312], [-7.69, 2.664, -0.312], [-3.076, 5.327, -0.312], [-4.614, 2.664, -0.312], [0.0, 0.0, -0.312], [-1.538, 2.664, -0.312], [-10.765, 4.44, 0.312], [-12.303, 1.776, 0.312], [-7.69, 4.44, 0.312], [-9.227, 1.776, 0.312], [-4.614, 4.44, 0.312], [-6.152, 1.776, 0.312], [-1.538, 4.44, 0.312], [-3.076, 1.776, 0.312], [-10.765, 4.44, 2.199], [-12.303, 1.776, 2.199], [-7.69, 4.44, 2.199], [-9.227, 1.776, 2.199], [-4.614, 4.44, 2.199], [-6.152, 1.776, 2.199], [-1.538, 4.44, 2.199], [-3.076, 1.776, 2.199], [-12.303, 3.552, 2.83], [-1.538, 0.888, 2.83], [-9.227, 3.552, 2.83], [-10.765, 0.888, 2.83], [-6.152, 3.552, 2.83], [-7.69, 0.888, 2.83], [-3.076, 3.552, 2.83], [-4.614, 0.888, 2.83], [-12.301, 3.551, 4.726], [-1.53, 0.888, 4.725], [-9.228, 3.552, 4.726], [-10.764, 0.888, 4.734], [-6.152, 3.556, 4.721], [-7.696, 0.889, 4.726], [-3.074, 3.555, 4.721], [-4.613, 0.894, 4.712], [-10.765, 4.436, 5.36], [-12.298, 1.782, 5.365], [-7.691, 4.439, 5.354], [-9.231, 1.782, 5.365], [-4.613, 4.45, 5.337], [-6.156, 1.776, 5.336], [-1.534, 4.438, 5.352], [-3.07, 1.775, 5.335], [-3.073, 1.771, 7.213], [-6.152, 1.773, 7.214], [-4.612, 4.456, 7.218], [-1.532, 4.436, 7.242], [-10.765, 4.435, 7.252], [-7.693, 4.437, 7.247], [-12.298, 1.786, 7.264], [-9.229, 1.788, 7.265], [-4.612, 2.671, 7.804], [-6.155, 5.332, 7.863], [-3.066, 5.33, 7.863], [-12.296, 5.333, 7.876], [-9.236, 5.334, 7.875], [-1.554, 2.654, 7.879], [-7.67, 2.653, 7.884], [-10.764, 2.675, 7.935], [-4.609, 2.68, 9.648], [-12.295, 0.011, 9.755], [-9.241, 0.012, 9.754], [-6.152, 5.323, 9.775], [-3.06, 5.32, 9.778], [-1.585, 2.635, 9.786], [-7.636, 2.635, 9.797], [-10.766, 2.685, 9.893], [-4.606, 4.42, 10.333], [-7.706, 4.432, 10.356], [-1.509, 4.418, 10.369], [-3.176, 1.762, 10.424], [-6.039, 1.762, 10.432], [-0.037, 1.768, 10.458], [-10.771, 4.504, 10.495], [-9.194, 1.771, 10.462], [-4.586, 1.579, 12.541], [-0.821, 4.098, 12.603], [-8.483, 4.098, 12.606], [-4.59, 4.233, 12.745], [-0.557, 1.677, 12.801], [-8.685, 1.533, 12.788], [-10.89, 4.925, 12.94], [-10.724, 2.559, 13.785], [-6.603, 2.576, 13.841], [-2.643, 2.59, 13.906], [-2.471, 5.174, 13.978], [-6.624, 5.178, 13.994], [-4.571, 0.778, 15.107], [-0.231, 0.397, 15.016], [-8.874, 0.399, 15.034], [-10.738, 4.111, 16.311], [-2.508, 4.103, 16.317], [-6.61, 4.114, 16.297], [-10.702, 1.65, 16.287], [-2.498, 1.607, 16.372], [-6.622, 1.635, 16.373], [-0.469, 5.119, 17.516], [-4.567, 5.104, 17.51], [-8.683, 5.138, 17.494], [-0.467, 2.562, 17.629], [-4.556, 2.593, 17.616], [-8.659, 2.612, 17.608], [-2.504, 0.665, 18.831], [-6.623, 0.687, 18.794], [-10.735, 0.686, 18.819], [-0.489, 4.076, 19.958], [-4.59, 4.154, 19.96], [-8.643, 4.155, 19.963], [-0.457, 1.583, 20.141], [-4.56, 1.641, 20.0], [-8.679, 1.638, 20.02]]}}], "notes_on_the_results": {"notes": ["the search could add or remove atoms at the chemical potentials given, as if from a reservoir, and the interface energy includes what that gained; had the two crystals been their only source, with pure elements left over, the same cells would give 2.23 J/m², or less if those elements reacted in turn"]}, "run_times": ["structure search with the learned potential PET-MAD, 2 runs (185 to 190 atoms): 965 to 1,014 s each on 16 vCPUs (AMD EPYC).", "r²SCAN relaxation in our DFT code, 2 runs (185 to 190 atoms): 182 to 379 s each on 16 vCPUs (AMD EPYC).", "r²SCAN single point in our DFT code (190 atoms): 1,177 s on 16 vCPUs (Intel Xeon).", "r²SCAN single point in our DFT code (185 atoms): 227 s on 16 vCPUs (AMD EPYC)."]}